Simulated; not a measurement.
{"formula": "ZnS", "space_group": "F-43m", "property": "a first look at the mean thermal expansion and, from orthorhombic up, each axis's", "method": {"name": "quasi-harmonic phonons in a learned potential, starting from the crystal as relaxed in r²SCAN", "program": "the learned potential PET-OMAD", "settings": {"potential": "PET-OMAD"}, "run_in": "PET-OMAD", "by_quantity": ["bulk modulus: PET-OMAD, Reuss's bound at 300 K, on a structure that the potential relaxed and DFT didn't", "Grüneisen parameter, linear thermal expansion: PET-OMAD, quasi-harmonic to first order, on a structure that the potential relaxed and DFT didn't, at 300 K", "heat capacity: PET-OMAD, quasi-harmonic to first order, at constant pressure, on a structure that the potential relaxed and DFT didn't, at 300 K", "mean linear thermal expansion: PET-OMAD, quasi-harmonic to first order, on a structure that the potential relaxed and DFT didn't"], "in_general": "The potential, not DFT, relaxes the crystal, whose phonons are calculated with it pulled and pushed. Grüneisen's relation gives the expansion, at the volume of 0 K. A potential's phonons can change erratically with strain. Which axis expands most is often wrong. The potential gives the forces and stresses. Our own scripts relax the crystal and take its compliance and force constants by finite differences, phonopy interpolates those, and the scripts sum over the modes.", "caveats": ["This first-order formula was chosen here over the full quasi-harmonic one because it matched measured expansions better, and this crystal may have been among those compared."]}, "structure": {"cell": {"a": 5.39}, "sites": [["Zn", "4a", 0, 0, 0], ["S", "4c", 0.25, 0.25, 0.25]], "relaxed_in": "r²SCAN", "starting_structure": "a measured one from the Crystallography Open Database"}, "values": {"mean_linear_thermal_expansion_at_300_K_by_a_learned_potential_in_10⁻⁶/K": 6.5, "mean_linear_thermal_expansion_from_300_to_1000_K_by_a_learned_potential_in_10⁻⁶/K": 7.4, "mean_Grüneisen_parameter_at_300_K_by_a_learned_potential": 0.75, "thermal_pressure_coefficient_at_300_K_by_a_learned_potential_in_MPa/K": 1.45, "Reuss_bulk_modulus_at_300_K_by_a_learned_potential_in_GPa": "73.7 (and 76.1 at 0 K without vibrations)", "heat_capacity_at_constant_pressure_at_300_K_by_a_learned_potential_in_J/(K·mol_of_atoms)": 22.6, "thermal_expansion_along_a_at_300_K_by_a_learned_potential_in_10⁻⁶/K": 6.5, "thermal_expansion_along_b_at_300_K_by_a_learned_potential_in_10⁻⁶/K": 6.5, "thermal_expansion_along_c_at_300_K_by_a_learned_potential_in_10⁻⁶/K": 6.5}, "notes_on_the_results": {"notes": ["Thermal expansion, quasi-harmonic to first order, in the learned potential PET-OMAD, which learned PBEsol. The potential itself relaxed the crystal, to 19.22 Å³ per atom, and every value here is for that structure, which DFT didn't relax. The phonons are on a dense mesh, with the crystal pulled and pushed a little. It leaves out electrons, spins, defects, melting and other changes of phase, and any anharmonicity beyond the modes' shift with strain.", "At 300 K the mean linear coefficient is 6.5 × 10⁻⁶/K. The mean coefficient is 1.5 at 100 K, 5.1 at 200 K, 7.0 at 400 K, 7.3 at 500 K, 7.5 at 700 K, 7.7 at 1000 K and 7.7 at 1300 K, and averages 7.4 from 300 to 1000 K. The modes and the stiffness are kept as at 0 K, so a real crystal's coefficient usually rises further when hot.", "At 300 K the coefficient is the mean Grüneisen parameter, 0.75, times the heat capacity, 1.94 J/(K cm³), over three times the bulk modulus, 74.5 GPa by Reuss's bound, all at the volume that zero-point motion gives at 0 K. The first two multiply to the thermal pressure coefficient, by which the pressure rises at fixed volume: 1.45 MPa/K.", "The lowest third of the modes, at 86 cm⁻¹ on average and with 79% of their kinetic energy on Zn, have a Grüneisen parameter of −0.50, and add −1.6 × 10⁻⁶/K to the mean coefficient. For the middle third (232 cm⁻¹, 57% on Zn) those are 1.39 and 4.0, and for the highest (317 cm⁻¹, 86% on S) 1.53 and 4.1.", "Modes with a negative Grüneisen parameter, which stiffen as the crystal swells, take 1.7 × 10⁻⁶/K from the mean coefficient, which is 21% of what the rest adds. They lie at 81 cm⁻¹ on average, with 78% of their kinetic energy on Zn.", "Zero-point motion changes the static crystal's volume by +0.55%, and warming to 300 K by a further +0.28%. That takes the bulk modulus from the static crystal's 76.1 GPa to 73.7. The heat capacity at 300 K is 22.5 J/(K·mol of atoms) at constant volume, and 22.6 at constant pressure."]}, "run_times": {"this_calculation": ["The learned potential PET-OMAD, relaxation (2 atoms): 6 s on 4 vCPUs (Intel Xeon).", "The learned potential PET-OMAD, relaxation, and quasi-harmonic phonons in supercells (2-atom unit cell): 19 s on 4 vCPUs (Intel Xeon).", "Together these used 1.7 vCPU-minutes."]}}